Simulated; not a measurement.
{"formula": "CeCoC2", "space_group": "Cc", "property": "altermagnetism and spin splitting", "method": {"name": "r²SCAN", "program": "dft", "known_error": "Its classing of a given order agreed with a second analysis for all 137 antiferromagnets in our tests, so it is as sure as the calculated order and structure."}, "notes": ["The remaining notes are on the crystal's structure and ground state.", "r²SCAN leaves the 4f electron of trivalent Ce at the Fermi level, which can make an insulator a metal. A partly filled 4f shell has several states in r²SCAN, and a calculation can end in one that is up to 0.1 eV per atom above the lowest.", "r²SCAN can give a metal moments that are too large, or that the real one lacks, and can choose the wrong order."], "caution": "The crystal's structure or ground state is in some doubt; see the notes after the results.", "structure": {"cell": {"a": 5.321, "b": 5.326, "c": 7.349, "beta": 101.09}, "sites": [["Ce", "4a", 0, 0.067, 0], ["Co", "4a", 0.0552, 0.4302, 0.6947], ["C", "4a", 0.327, 0.1817, 0.7732], ["C", "4a", 0.4811, 0.0758, 0.9266]], "relaxed_in": "r²SCAN", "starting_structure": "a calculated one from the Materials Project"}, "values": {"is_altermagnet": false, "largest_spin_moment_within_a_sphere_μB": 0.68, "best_other_order_less_best_altermagnet_meV_per_magnetic_atom": -10}, "ground_state": {"method": "r²SCAN", "program": "dft", "energy_above_hull_meV_per_atom": 0, "magnetic_order": "antiferromagnetic", "kind_of_order_is_decided_in_this_method": false}, "notes_on_the_results": {"notes": ["In the calculated order, spins are parallel out to 3.74 Å, and opposed in half of the Ce–Ce pairs at 3.76 Å and in half at 4.54 Å. The real crystal's pattern can be another.", "It isn't an altermagnet, since a translation takes one spin's atoms to the other's, which makes the two spins' bands the same at every k-point. Of the orders that were searched, the best altermagnet lies 10 meV per Ce higher. That compares the best order of each sort on the structure and k-points of the search's rougher runs, and so leaves out what each gains by relaxing.", "The remaining notes are on the crystal's structure and ground state.", "The magnetic order is undecided, since the lowest states are too close to rank with confidence."]}}